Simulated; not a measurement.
{"material": "amorphous Sb₄₀Ge₉Te₅₁", "family": "selector and phase-change alloys", "design": {"base": "Te", "second": "Ge", "second_percent": 9, "third": "Sb", "third_percent": 40, "fourth": null, "fourth_percent": 0}, "nominal_atomic_percent": {"Ge": 9.0, "Sb": 40.0, "Te": 51.0}, "method": "One cell of this glass, which learned potentials quenched from the melt and DFT then relaxed. One cell's values scatter about the glass's. The melts were cooled under a load, which was chosen to bring six trial glasses near their measured densities. So fast a quench leaves more disorder than a real glass has, and the composition may really crystallise or unmix. VASP then calculated the cells in r²SCAN+rVV10 at one k-point, without spin. A cell counts as relaxed if no force is over 0.15 eV/Å. A learned potential proposes how the ions follow a strain or a field, and directions in which it slides are pinned. That can leave one cell's modulus a fifth too high. The moduli are Voigt's averages, an upper bound. Neighbours are counted within 0.4 Å of the sum of their covalent radii but not across four-membered rings, and their means are over the atoms. The mean bond length averages each kind of bond's median. The formation energy is from the elements' crystals and molecules, whose runs had their own cutoff and k-meshes, with no correction. The electrons' responses are plain r²SCAN's. The spectrum is of independent electrons on a finer mesh, with the empty bands raised by HSE06's shift. Tauc's line is fitted where α is 100,000 to 400,000 per cm. The index is at 1550 nm, from that spectrum alone. The index leaves out the defects' absorption, below the Tauc gap or under 0.25 eV in r²SCAN. A nearly gapless cell's index can be a fifth from the others'.", "check_against_measurements": {"summary": "Against measurements on chalcogenide films and glasses, this method's mean error, and its root-mean-square error in a change, were: density 3% low and 4% (32 cases, and 1 with no value); Young's modulus 14% low and 20% (32 cases); index 7% high and 11% (18 cases); dielectric constant κ 4% high and 24% (8 cases, and 2 with no value); Tauc gap 22% low and 29% (27 cases). Over amorphous materials of all sorts, they were 1% high and 2% for 50 bond lengths, and 1% high and 13% for 53 coordination numbers. Between like materials the Tauc gap did no better than predicting no change. There were too few cases to judge dielectric constant κ. No formation energy or thermal conductivity was compared.", "properties": {"density": {"bar": "met", "least_change_taken_as_resolved": "10%"}, "Young's modulus": {"bar": "missed, with an error in a change of 20%, against a bar of 13% and 44% for predicting no change", "least_change_taken_as_resolved": "22%"}, "refractive index": {"bar": "missed, with an error in a change of 11%, against a bar of 3.5% and 22% for predicting no change", "least_change_taken_as_resolved": "13%"}, "mean bond length": {"bar": "missed, with an error in a change of 2.7% among films, against a bar of 2% and 22% for predicting no change", "least_change_taken_as_resolved": "4%"}, "mean coordination number": {"bar": "missed, with an error in a change of 13% (15% among films), against a bar of 10% and 69% for predicting no change", "least_change_taken_as_resolved": "17%"}}, "failed": {"Tauc gap, between like materials": "an error in a change of 29%, against a bar of 9% and 24% for predicting no change"}}, "atoms_in_the_cell": {"Ge": 9, "Sb": 40, "Te": 51}, "density_g_per_cm3": 5.893, "youngs_modulus_gpa": 27.04, "mean_coordination": 2.68, "mean_bond_length_angstrom": 2.869, "formation_energy_ev_per_atom": 0.021, "refractive_index": 5.584, "tauc_gap_ev": 0.584, "bulk_modulus_gpa": 22.312, "shear_modulus_gpa": 10.416, "electronic_dielectric_constant": 22.781, "hse06_gap_between_levels_at_gamma_ev": 0.888, "failures": [], "structure_from_the_learned_potential": {"cubic_cell_side_angstrom": 14.906, "positions_angstrom": {"Ge": [[10.832, 4.192, 10.703], [3.896, 12.1, 14.424], [3.084, 13.378, 2.629], [1.445, 11.146, 11.507], [14.566, 0.102, 2.519], [10.359, 7.981, 2.971], [1.977, 6.776, 5.476], [5.295, 5.882, 3.536], [8.017, 7.505, 14.745]], "Sb": [[8.201, 2.636, 1.505], [6.77, 8.49, 8.384], [5.119, 1.398, 9.462], [7.535, 0.734, 14.279], [8.444, 8.966, 10.718], [3.69, 6.764, 11.979], [5.504, 1.859, 4.465], [2.317, 1.202, 13.701], [4.012, 9.569, 3.116], [1.78, 11.465, 1.121], [0.004, 2.958, 4.921], [11.516, 2.218, 2.118], [9.252, 8.346, 6.842], [5.987, 4.304, 5.864], [7.075, 3.535, 8.851], [14.815, 9.132, 9.926], [1.805, 6.851, 1.417], [2.994, 3.396, 9.259], [5.359, 9.949, 13.548], [2.452, 14.41, 6.1], [10.472, 12.879, 11.117], [14.683, 5.477, 8.473], [11.177, 5.58, 2.006], [13.995, 13.437, 7.485], [8.131, 7.369, 4.317], [9.977, 10.254, 1.566], [10.714, 4.175, 6.791], [13.193, 0.565, 12.509], [12.589, 7.39, 9.145], [12.453, 12.889, 14.869], [5.355, 12.471, 10.149], [8.62, 12.71, 7.41], [14.342, 4.792, 13.307], [13.182, 9.182, 13.605], [4.636, 4.783, 13.901], [7.051, 12.822, 2.724], [1.591, 10.55, 6.552], [11.38, 14.163, 2.365], [9.289, 1.212, 12.054], [11.62, 11.58, 4.516]], "Te": [[2.626, 4.997, 3.393], [5.012, 14.086, 0.928], [6.093, 11.151, 7.702], [8.09, 0.835, 3.897], [4.74, 2.21, 12.579], [4.704, 8.057, 5.395], [12.869, 3.321, 8.987], [13.821, 10.424, 7.527], [11.569, 2.826, 13.158], [7.88, 3.641, 11.761], [3.071, 13.513, 12.368], [3.127, 3.908, 6.483], [4.681, 5.637, 9.597], [11.334, 13.815, 6.432], [9.963, 9.234, 13.852], [13.097, 11.434, 11.782], [1.175, 8.842, 3.648], [13.062, 10.461, 1.311], [13.545, 6.575, 0.624], [9.456, 5.18, 14.713], [8.856, 4.637, 4.426], [6.949, 7.037, 12.304], [1.241, 9.46, 13.69], [6.886, 10.184, 1.573], [0.582, 1.919, 11.539], [2.235, 12.674, 8.468], [12.188, 2.045, 4.882], [14.158, 2.519, 1.236], [5.282, 0.12, 6.927], [4.548, 7.454, 0.941], [12.153, 8.628, 4.727], [10.269, 10.99, 8.943], [9.249, 6.024, 8.607], [7.926, 14.368, 9.962], [0.008, 12.716, 4.841], [0.275, 13.725, 0.124], [2.198, 0.894, 3.156], [11.968, 6.438, 11.726], [1.983, 4.149, 14.783], [4.396, 12.256, 4.611], [3.944, 9.982, 10.923], [14.113, 5.639, 5.597], [8.792, 11.078, 4.901], [12.143, 14.861, 9.919], [5.509, 3.326, 1.775], [9.247, 1.967, 7.814], [0.891, 6.328, 11.41], [2.004, 8.108, 8.208], [9.09, 13.517, 0.571], [7.334, 11.408, 12.013], [0.48, 1.353, 7.305]]}}, "structure_relaxed_by_dft": {"cubic_cell_side_angstrom": 15.022, "positions_angstrom": {"Ge": [[10.913, 4.104, 10.7], [3.96, 12.271, 14.415], [3.039, 13.432, 2.68], [1.367, 11.182, 11.584], [14.547, 15.006, 3.116], [10.647, 8.033, 2.997], [2.162, 6.957, 5.519], [5.45, 6.079, 3.587], [8.239, 7.661, 14.96]], "Sb": [[8.307, 2.506, 1.276], [6.818, 8.476, 8.569], [5.1, 1.455, 9.516], [7.548, 0.576, 14.19], [8.48, 9.121, 10.943], [3.37, 6.864, 12.104], [5.537, 1.981, 4.224], [2.386, 1.191, 13.815], [4.232, 9.751, 2.988], [1.882, 11.37, 0.955], [0.803, 3.178, 5.252], [11.779, 2.15, 2.109], [9.292, 8.433, 6.955], [6.226, 4.376, 5.7], [7.033, 3.642, 8.909], [14.831, 9.155, 10.134], [1.832, 6.985, 1.572], [2.917, 3.415, 9.403], [5.401, 10.052, 13.609], [2.53, 14.476, 6.282], [10.373, 13.1, 11.175], [14.708, 5.601, 8.589], [11.306, 5.579, 1.945], [13.79, 13.58, 7.401], [8.327, 7.542, 4.325], [10.552, 10.603, 2.022], [10.841, 4.034, 6.732], [13.239, 0.561, 12.721], [12.57, 7.505, 9.178], [12.798, 12.918, 14.82], [5.058, 12.446, 10.011], [8.785, 12.941, 7.396], [14.505, 4.374, 13.82], [12.718, 8.992, 13.652], [4.596, 4.925, 13.887], [7.062, 12.905, 2.646], [1.595, 10.639, 6.784], [11.406, 14.134, 2.114], [9.24, 1.372, 11.962], [11.609, 11.228, 4.736]], "Te": [[2.854, 5.069, 3.436], [4.984, 14.236, 0.953], [6.157, 11.1, 7.751], [8.151, 0.94, 3.747], [4.707, 2.321, 12.567], [4.834, 8.192, 5.332], [12.995, 3.34, 8.976], [13.914, 10.568, 7.671], [11.684, 2.898, 13.233], [7.791, 3.78, 11.743], [3.001, 13.651, 12.395], [3.182, 4.183, 6.702], [4.53, 5.732, 9.791], [11.214, 14.321, 6.455], [9.934, 9.605, 14.031], [12.905, 11.094, 11.742], [1.292, 8.958, 3.65], [13.279, 10.435, 1.193], [13.676, 6.49, 0.717], [9.611, 5.317, 14.736], [8.865, 4.746, 4.452], [6.965, 7.283, 12.525], [1.114, 9.596, 13.806], [6.893, 10.31, 1.461], [0.524, 1.927, 11.772], [2.157, 12.75, 8.718], [12.95, 1.859, 4.675], [14.348, 2.186, 0.968], [5.259, 0.238, 6.894], [4.517, 7.602, 0.849], [12.358, 8.5, 4.951], [10.347, 11.226, 9.062], [9.526, 5.919, 8.448], [7.984, 14.524, 10.058], [14.837, 12.784, 4.824], [0.423, 13.734, 0.426], [2.16, 0.843, 3.448], [11.947, 6.432, 11.683], [2.14, 4.096, 0.043], [4.65, 12.391, 4.55], [3.864, 10.026, 11.028], [14.389, 5.636, 5.708], [8.725, 11.062, 5.141], [12.234, 14.977, 10.115], [5.714, 3.478, 1.65], [9.179, 2.008, 7.901], [0.61, 6.381, 11.781], [1.987, 8.248, 8.27], [9.171, 13.57, 0.343], [7.231, 11.591, 11.979], [0.628, 1.295, 7.51]]}}, "run_times": ["melt and quench on a learned NEP in LAMMPS, and an anneal on PET-MAD-S 1.6, 6 runs (100 atoms): 884 to 2,025 s each on 4 vCPUs (AMD EPYC).", "r²SCAN+rVV10 relaxation in VASP, 6 runs (100 atoms): 728 to 1,449 s each on 16 vCPUs (AMD EPYC, Intel Xeon).", "r²SCAN response to a field in VASP (100 atoms): 1,533 s on 16 vCPUs (Intel Xeon).", "r²SCAN+rVV10 force constants in VASP (100 atoms): 684 s on 16 vCPUs (AMD EPYC).", "r²SCAN+rVV10 elastic constants in VASP, 6 runs (100 atoms): 938 to 1,364 s each on 16 vCPUs (AMD EPYC, Intel Xeon).", "HSE06 levels in VASP, 4 runs (100 atoms): 177 to 233 s each on 16 vCPUs (AMD EPYC, Intel Xeon).", "r²SCAN optical spectrum in VASP, 4 runs (100 atoms): 448 to 922 s each on 16 vCPUs (AMD EPYC).", "r²SCAN response to a field in VASP, with no result, 3 runs: 89 to 7,241 s each on 16 vCPUs (Intel Xeon)."]}